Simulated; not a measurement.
{"material": "amorphous Ta₇₁Ge₅Te₂₄ oxide", "family": "optical oxide films and glasses", "design": {"base": "Ta", "second": "Te", "second_percent": 24, "third": "Ge", "third_percent": 5, "fourth": null, "fourth_percent": 0}, "nominal_atomic_percent": {"Ge": 1.49, "O": 70.19, "Ta": 21.16, "Te": 7.15}, "method": "One cell of this glass, which learned potentials quenched from the melt and DFT then relaxed. One cell's values scatter about the glass's. Springs kept the hot anions from pairing. So fast a quench leaves more disorder than a real glass has, and the composition may really crystallise or unmix. VASP then calculated the cells in r²SCAN+rVV10 at one k-point, without spin. A cell counts as relaxed if no force is over 0.15 eV/Å. A learned potential proposes how the ions follow a strain or a field, and directions in which it slides are pinned. That can leave one cell's modulus a fifth too high. The moduli are Voigt's averages, an upper bound. Neighbours are counted within 1.32 times the cation's usual distance to its three nearest anions, and their means are over the cations. The mean bond length averages each kind of bond's median. The formation energy is from the elements' crystals and molecules, whose runs had their own cutoff and k-meshes, with no correction. The electrons' responses are plain r²SCAN's. The spectrum is of independent electrons on a finer mesh, with the empty bands raised by HSE06's shift. Tauc's line is fitted where α is 30,000 to 200,000 per cm, and no gap is given where it ends well below the cells' lowest transitions. The index is at 633 nm, from ε∞ in a finite field, with that spectrum's dispersion.", "check_against_measurements": {"summary": "Against measurements on dense films and bulk glasses of oxides and oxynitrides, this method's mean error, and its root-mean-square error in a change, were: density 1% low and 5% (45 cases); Young's modulus 18% low and 21% (29 cases); index 1% high and 3% (34 cases); dielectric constant κ 3% low and 37% (76 cases); Tauc gap 13% low and 23% (31 cases, and 1 with no value). Over amorphous materials of all sorts, they were 1% high and 2% for 50 bond lengths, and 1% high and 13% for 53 coordination numbers. No formation energy or thermal conductivity was compared.", "properties": {"density": {"bar": "met", "least_change_taken_as_resolved": "12%"}, "Young's modulus": {"bar": "missed, with an error in a change of 21% (23% among films), against a bar of 11% and 64% for predicting no change", "least_change_taken_as_resolved": "26%"}, "refractive index": {"bar": "missed, with an error in a change of 4.1% among films, against a bar of 3.5% and 19% for predicting no change", "least_change_taken_as_resolved": "7%"}, "dielectric constant κ": {"bar": "missed, with an error in a change of 37% (45% among films), against a bar of 15% and 90% for predicting no change", "least_change_taken_as_resolved": "57%"}, "Tauc gap": {"bar": "missed, with an error in a change of 23%, against a bar of 9% and 39% for predicting no change", "least_change_taken_as_resolved": "26%"}, "mean bond length": {"bar": "missed, with an error in a change of 2.7% among films, against a bar of 2% and 22% for predicting no change", "least_change_taken_as_resolved": "4%"}, "mean coordination number": {"bar": "missed, with an error in a change of 13% (15% among films), against a bar of 10% and 69% for predicting no change", "least_change_taken_as_resolved": "17%"}}}, "atoms_in_the_cell": {"Ge": 1, "O": 71, "Ta": 22, "Te": 7}, "density_g_per_cm3": 7.269, "youngs_modulus_gpa": 91.79, "mean_coordination": 5.567, "mean_bond_length_angstrom": 1.968, "formation_energy_ev_per_atom": -2.576, "static_dielectric_constant": 21.124, "refractive_index": 2.152, "tauc_gap_ev": 4.263, "bulk_modulus_gpa": 64.896, "shear_modulus_gpa": 36.302, "electronic_dielectric_constant": 4.42, "hse06_gap_between_levels_at_gamma_ev": 4.399, "failures": [], "structure_from_the_learned_potential": {"cubic_cell_side_angstrom": 11.148, "positions_angstrom": {"Ge": [[2.017, 10.551, 6.989]], "O": [[3.847, 3.811, 2.305], [6.206, 10.193, 2.058], [10.105, 0.677, 2.164], [9.794, 9.079, 8.894], [10.715, 4.06, 6.992], [2.309, 8.845, 6.49], [6.906, 6.704, 5.694], [8.213, 7.543, 0.435], [3.063, 5.528, 4.238], [7.487, 2.987, 4.133], [7.332, 1.538, 2.262], [10.005, 8.303, 4.642], [10.07, 1.088, 6.923], [4.823, 1.467, 1.676], [3.773, 8.084, 0.059], [6.445, 4.083, 1.573], [10.631, 6.629, 10.021], [1.68, 6.621, 6.204], [1.592, 3.364, 5.452], [4.254, 2.029, 4.06], [9.951, 0.465, 9.516], [1.354, 5.8, 2.128], [8.373, 10.774, 0.115], [10.123, 4.242, 9.584], [1.603, 5.56, 8.517], [3.492, 10.044, 1.672], [10.323, 2.464, 4.743], [3.937, 6.261, 9.05], [5.906, 6.217, 10.992], [4.325, 8.555, 8.271], [0.128, 9.777, 6.817], [7.874, 4.664, 10.692], [6.178, 7.784, 1.889], [4.733, 8.201, 4.489], [9.181, 5.416, 1.405], [4.019, 2.407, 8.791], [1.573, 8.218, 9.06], [2.649, 2.952, 10.982], [7.296, 5.914, 3.15], [3.344, 7.564, 2.6], [4.111, 6.767, 6.431], [1.359, 8.126, 4.244], [1.205, 2.387, 8.287], [9.74, 3.256, 2.478], [6.721, 4.123, 6.613], [0.401, 3.843, 0.6], [3.679, 0.708, 10.509], [10.516, 6.943, 7.199], [9.159, 2.123, 0.102], [10.972, 9.559, 0.31], [6.467, 7.12, 8.354], [2.985, 5.633, 0.311], [7.754, 11.112, 8.356], [1.444, 0.746, 6.007], [1.601, 3.281, 3.052], [4.413, 10.597, 3.906], [5.877, 1.345, 6.977], [6.275, 1.227, 10.296], [0.831, 1.024, 11.091], [8.73, 9.257, 2.44], [8.684, 0.034, 4.375], [6.061, 9.612, 6.577], [9.122, 4.909, 4.828], [3.722, 11.106, 6.845], [5.814, 4.116, 8.973], [3.929, 3.655, 6.217], [1.781, 10.943, 8.714], [8.668, 9.584, 6.381], [6.263, 9.071, 10.491], [8.052, 2.757, 8.727], [5.446, 4.289, 4.175]], "Ta": [[4.814, 9.029, 2.668], [2.035, 1.409, 9.705], [10.307, 0.207, 0.375], [3.173, 3.64, 4.338], [5.867, 2.888, 2.813], [8.812, 1.619, 3.34], [10.962, 5.384, 8.281], [7.295, 6.026, 1.216], [8.066, 1.196, 9.788], [9.508, 10.592, 7.643], [7.436, 9.228, 0.941], [7.203, 4.971, 4.785], [11.083, 8.373, 9.949], [0.405, 2.287, 6.526], [5.141, 7.596, 10.014], [5.228, 3.082, 7.342], [3.005, 7.291, 4.717], [9.733, 3.979, 0.334], [2.174, 4.166, 1.358], [0.297, 8.09, 5.905], [2.776, 7.124, 7.942], [5.761, 7.728, 6.769]], "Te": [[2.246, 7.213, 1.041], [5.278, 10.828, 7.848], [8.362, 9.261, 4.348], [3.427, 0.565, 2.741], [10.693, 4.174, 3.909], [4.691, 2.345, 10.724], [7.623, 4.647, 8.79]]}}, "structure_relaxed_by_dft": {"cubic_cell_side_angstrom": 11.159, "positions_angstrom": {"Ge": [[1.996, 10.566, 7.019]], "O": [[3.849, 3.789, 2.305], [6.301, 10.188, 2.183], [10.099, 0.695, 2.171], [9.798, 9.069, 8.88], [10.709, 4.063, 7.005], [2.293, 8.835, 6.549], [6.912, 6.687, 5.724], [8.235, 7.557, 0.436], [3.096, 5.518, 4.242], [7.487, 2.984, 4.131], [7.344, 1.551, 2.241], [10.027, 8.331, 4.643], [10.07, 1.083, 6.927], [4.839, 1.44, 1.692], [3.785, 8.08, 0.044], [6.436, 4.11, 1.591], [10.678, 6.624, 10.043], [1.691, 6.627, 6.172], [1.587, 3.361, 5.443], [4.252, 2.013, 4.054], [9.953, 0.443, 9.519], [1.394, 5.836, 2.145], [8.373, 10.789, 0.117], [10.106, 4.256, 9.595], [1.612, 5.551, 8.481], [3.588, 10.048, 1.675], [10.332, 2.485, 4.726], [3.943, 6.287, 9.061], [5.947, 6.242, 10.974], [4.341, 8.594, 8.269], [0.13, 9.8, 6.827], [7.861, 4.616, 10.722], [6.192, 7.785, 1.882], [4.773, 8.192, 4.541], [9.178, 5.43, 1.417], [4.034, 2.372, 8.803], [1.585, 8.225, 9.092], [2.639, 2.991, 10.97], [7.273, 5.921, 3.162], [3.396, 7.571, 2.616], [4.113, 6.776, 6.447], [1.41, 8.184, 4.255], [1.197, 2.385, 8.284], [9.727, 3.263, 2.465], [6.72, 4.112, 6.619], [0.39, 3.91, 0.614], [3.651, 0.72, 10.554], [10.553, 6.958, 7.201], [9.183, 2.112, 0.081], [10.995, 9.578, 0.307], [6.463, 7.145, 8.357], [3.009, 5.672, 0.331], [7.748, 11.117, 8.365], [1.429, 0.75, 6.018], [1.59, 3.317, 3.036], [4.382, 10.602, 3.953], [5.86, 1.339, 6.956], [6.268, 1.226, 10.302], [0.8, 1.057, 11.113], [8.792, 9.241, 2.432], [8.686, 0.008, 4.352], [6.053, 9.658, 6.562], [9.119, 4.904, 4.819], [3.706, 11.103, 6.832], [5.812, 4.11, 8.988], [3.922, 3.649, 6.223], [1.786, 10.964, 8.748], [8.666, 9.595, 6.358], [6.282, 9.099, 10.521], [8.048, 2.756, 8.729], [5.449, 4.267, 4.19]], "Ta": [[4.87, 9.047, 2.733], [2.01, 1.436, 9.722], [10.307, 0.205, 0.385], [3.172, 3.633, 4.334], [5.871, 2.884, 2.808], [8.808, 1.618, 3.354], [10.968, 5.398, 8.289], [7.296, 6.033, 1.228], [8.07, 1.184, 9.8], [9.501, 10.591, 7.642], [7.457, 9.233, 0.95], [7.197, 4.97, 4.803], [11.092, 8.385, 9.959], [0.387, 2.295, 6.518], [5.156, 7.624, 10.006], [5.228, 3.081, 7.345], [3.027, 7.287, 4.722], [9.725, 3.98, 0.336], [2.184, 4.195, 1.34], [0.313, 8.115, 5.9], [2.762, 7.127, 7.945], [5.763, 7.761, 6.762]], "Te": [[2.275, 7.252, 1.071], [5.257, 10.843, 7.831], [8.381, 9.257, 4.32], [3.453, 0.551, 2.741], [10.673, 4.19, 3.881], [4.69, 2.322, 10.726], [7.62, 4.628, 8.821]]}}, "run_times": ["melt and quench on the learned potential PET-MAD-S 1.6 (with VASP's single points, to correct its pressure), 6 runs (97 to 104 atoms): 4,640 to 14,236 s each on 4 vCPUs (Intel Xeon).", "r²SCAN+rVV10 relaxation in VASP, 6 runs (97 to 104 atoms): 920 to 3,133 s each on 16 vCPUs (AMD EPYC, Intel Xeon).", "r²SCAN response to a field in VASP, 4 runs (97 to 101 atoms): 2,239 to 4,932 s each on 16 vCPUs (AMD EPYC).", "r²SCAN+rVV10 force constants in VASP, 4 runs (97 to 101 atoms): 1,200 to 1,359 s each on 16 vCPUs (AMD EPYC, Intel Xeon).", "r²SCAN+rVV10 elastic constants in VASP, 6 runs (97 to 104 atoms): 1,432 to 3,602 s each on 16 vCPUs (AMD EPYC, Intel Xeon).", "HSE06 levels in VASP, 4 runs (97 to 101 atoms): 264 to 399 s each on 16 vCPUs (AMD EPYC).", "r²SCAN optical spectrum in VASP, 4 runs (97 to 101 atoms): 607 to 1,563 s each on 16 vCPUs (AMD EPYC).", "r²SCAN response to a field in VASP (again, by damped steps, as the Born charges had missed their sum rule), 2 runs (97 to 101 atoms): 4,685 to 6,623 s each on 16 vCPUs (AMD EPYC)."]}